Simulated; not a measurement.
{"formula": "Ba8PdPt4", "space_group": "Cm", "property": "electric field gradients and quadrupole couplings", "method": {"name": "r²SCAN", "program": "our DFT code", "known_error": "These runs use's own PAW data, which differ from the ground state's."}, "notes": ["The gradients are for atoms at rest. Vzz is the tensor's principal value of largest size. A coupling is the size of eQVzz/h, for the isotope's tabulated quadrupole moment Q (Stone, IAEA, INDC(NDS)-0833, 2021). A site's number counts its element's sites in the structure's order.", "Spin–orbit coupling is left out, which can move the gradients at and beside Pt. In our tests it moved some heavy elements' by next to nothing, and Bi's in Bi₂Se₃ by over half."], "caution": "Some of these results are doubtful; see the notes after them.", "structure": {"cell": {"a": 18.303, "b": 4.811, "c": 12.634, "beta": 116.39}, "sites": [["Ba", "2a", 0, 0, 0], ["Ba", "2a", 0.0771, 0, 0.3541], ["Ba", "2a", 0.2033, 0, 0.7255], ["Ba", "2a", 0.3647, 0, 0.0942], ["Ba", "2a", 0.4827, 0, 0.5734], ["Ba", "2a", 0.6416, 0, 0.9376], ["Ba", "2a", 0.7489, 0, 0.3332], ["Ba", "2a", 0.854, 0, 0.6864], ["Pd", "2a", 0.664, 0, 0.528], ["Pt", "2a", 0.0457, 0, 0.7682], ["Pt", "2a", 0.2757, 0, 0.5143], ["Pt", "2a", 0.5575, 0, 0.1672], ["Pt", "2a", 0.8059, 0, 0.9128]], "relaxed_in": "r²SCAN", "starting_structure": "a calculated one from the Alexandria database"}, "values": {"sites": {"Ba1": {"Vzz_1e21_V_per_m2": -0.99, "asymmetry": 0.3, "isotope": "137Ba", "quadrupole_coupling_size_MHz": 5.66, "highest_NQR_line_MHz": 2.87}, "Ba2": {"Vzz_1e21_V_per_m2": 8.76, "asymmetry": 0.52, "isotope": "137Ba", "quadrupole_coupling_size_MHz": 50.0, "highest_NQR_line_MHz": 26.1}, "Ba3": {"Vzz_1e21_V_per_m2": 5.37, "asymmetry": 0.16, "isotope": "137Ba", "quadrupole_coupling_size_MHz": 30.6, "highest_NQR_line_MHz": 15.4}, "Ba4": {"Vzz_1e21_V_per_m2": 3.0, "asymmetry": 0.31, "isotope": "137Ba", "quadrupole_coupling_size_MHz": 17.1, "highest_NQR_line_MHz": 8.68}, "Ba5": {"Vzz_1e21_V_per_m2": -5.14, "asymmetry": 0.21, "isotope": "137Ba", "quadrupole_coupling_size_MHz": 29.3, "highest_NQR_line_MHz": 14.8}, "Ba6": {"Vzz_1e21_V_per_m2": 0.57, "asymmetry": 0.77, "isotope": "137Ba", "quadrupole_coupling_size_MHz": 3.27, "highest_NQR_line_MHz": 1.79}, "Ba7": {"Vzz_1e21_V_per_m2": 2.77, "asymmetry": 0.47, "isotope": "137Ba", "quadrupole_coupling_size_MHz": 15.8, "highest_NQR_line_MHz": 8.19}, "Ba8": {"Vzz_1e21_V_per_m2": -3.28, "asymmetry": 0.5, "isotope": "137Ba", "quadrupole_coupling_size_MHz": 18.7, "highest_NQR_line_MHz": 9.74}, "Pd": {"Vzz_1e21_V_per_m2": 4.16, "asymmetry": 0.11, "isotope": "105Pd", "quadrupole_coupling_size_MHz": 66.4, "highest_NQR_line_MHz": 19.9}, "Pt1": {"Vzz_1e21_V_per_m2": -5.18, "asymmetry": 0.8, "Vzz_axis": "at 69° to its shortest bond (to Ba)"}, "Pt2": {"Vzz_1e21_V_per_m2": 12.0, "asymmetry": 0.92, "Vzz_axis": "at 50° to its shortest bond (to Ba)"}, "Pt3": {"Vzz_1e21_V_per_m2": -12.0, "asymmetry": 0.21, "Vzz_axis": "at 74° to its shortest bond (to Ba)"}, "Pt4": {"Vzz_1e21_V_per_m2": 3.67, "asymmetry": 0.15, "Vzz_axis": "at 38° to its shortest bond (to Ba)"}}}, "ground_state": {"method": "r²SCAN", "program": "our DFT code", "energy_above_hull_meV_per_atom": 33, "magnetic_order": "none"}, "notes_on_the_results": {"notes": ["By Löwdin's projections in our DFT code, Pt1's d orbitals hold 9.21 electrons, and dxy + dx²−y² − (dxz + dyz)/2 − dz² is 0.00, with z along the axis of Vzz; Pt2's d orbitals hold 9.20 electrons, and dxy + dx²−y² − (dxz + dyz)/2 − dz² is −0.01, with z along the axis of Vzz; Pt3's d orbitals hold 9.21 electrons, and dxy + dx²−y² − (dxz + dyz)/2 − dz² is −0.03, with z along the axis of Vzz. These counts move charge from anions to cations, so they compare only between sites with like neighbours, and to about 0.03 electron. A positive imbalance makes Vzz more positive, but uneven p orbitals, which aren't counted, often outweigh it.", "The gradient at Pd, Pt1, Pt2, Pt3 and Pt4 is what is left of large parts that cancel. In our repeats of gradients over 0.3 × 10²¹ V/m² that passed our other checks, our DFT code's and VASP's sizes differed by over a quarter at 3 of 36 sites of Pd.", "At Ba1, Ba2, Ba3, Ba4, Ba5, Ba6, Ba7, Ba8 and Pd, a coarser mesh of k-points may change the gradient by up to a quarter, or by 0.04 × 10²¹ V/m² where it is small.", "We haven't compared a gradient at Pt1, Pt2, Pt3 and Pt4 with measurement, so the known error doesn't cover it.", "Where the asymmetry is near 1, Vzz's sign and axis say little."]}, "run_times": {"this_property": ["Our DFT code, r²SCAN single point with electric field gradients (13 atoms, 400 k-points): 96 s on 16 vCPUs (Intel Xeon).", "Our DFT code, r²SCAN single point with electric field gradients on a coarser k-mesh as a check (13 atoms, 200 k-points): 2.9 min on 4 vCPUs (Intel Xeon).", "Our DFT code, r²SCAN single point (13 atoms, 200 k-points): 65 s on 16 vCPUs (AMD EPYC).", "Together these used 55 vCPU-minutes."]}}